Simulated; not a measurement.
{"formula": "AgSe2", "space_group": "Pnnm", "property": "phonon spectrum", "method": {"name": "harmonic phonons by finite displacements in r²SCAN", "program": "The DFT code for the forces and phonopy 4.13 for the interpolation, with our own scripts for the force constants and sums", "known_error": "In our tests on crystals that r²SCAN makes metals without moments, the entropy at 298 K was typically 2% from the measured one and at worst 13% too low (13 crystals), the highest optical frequency at Γ, without any longitudinal shift, typically 4% and at worst 14% (14), and the zone's boundary wasn't tested."}, "notes": ["The force constants are from frozen waves at 9 distinct wavevectors, on a superlattice that is at least 13 Å across.", "The electrons are smeared by 0.15 eV, which weakens any anomaly that comes from the Fermi surface.", "The sums over the modes are given whether or not the crystal survives to each temperature, and leave out anharmonicity, thermal expansion and the electrons' part.", "The k-points can move a metal's low modes far: in our tests a denser mesh raised one by half in one metal, and made a large imaginary one real in another.", "An instability that the Fermi surface causes between the calculated wavevectors could be missed, as could a weak one to a uniform strain.", "The Debye temperature is that of a Debye spectrum with the same mean frequency, and can lie far from the usual one, which rests on the sound waves.", "The dispersion's lines are in the reciprocal axes of the conventional cell, and run from Γ up to the wave that doubles the primitive cell. A point with * is interpolated, which is least sure for the lowest branches, and can make a real mode imaginary.", "Wavevectors q are in the reciprocal axes of the conventional cell."], "values": {"has_imaginary_modes": false, "highest_frequency_cm-1": 288, "optical_frequencies_at_gamma_cm-1": [40, 67, 80, 94, 104, 113, 114, 118, 127, 136, 136, 145, 147, 287, 288], "frequencies_at_zone_boundary_cm-1": {"q = (1/2, 0, 0)": [30, 30, 52, 52, 61, 61, 80, 80, 92, 92, 132, 132, 143, 143, 147, 147, 282, 282], "q = (0, 1/2, 0)": [30, 30, 45, 45, 77, 77, 88, 88, 100, 100, 120, 120, 132, 132, 151, 151, 288, 288], "q = (1/2, 1/2, 0)": [38, 38, 57, 57, 59, 59, 59, 59, 96, 96, 114, 114, 143, 143, 149, 149, 280, 280], "q = (1/2, 0, 1/2)": [42, 42, 57, 57, 74, 74, 118, 118, 123, 123, 127, 127, 127, 127, 153, 153, 281, 281], "q = (0, 1/2, 1/2)": [45, 45, 51, 51, 58, 58, 63, 63, 108, 108, 112, 112, 140, 140, 156, 156, 283, 283], "q = (0, 0, 1/2)": [49, 49, 63, 63, 65, 65, 86, 86, 97, 97, 127, 127, 141, 141, 145, 145, 285, 285], "q = (1/2, 1/2, 1/2)": [50, 50, 70, 70, 70, 70, 82, 82, 128, 128, 130, 130, 143, 143, 147, 147, 281, 281]}, "dispersion_cm-1": {"(ζ, 0, 0)": {"ζ = 0": [0, 0, 0, 40, 67, 79, 94, 104, 113, 114, 118, 127, 135, 136, 145, 147, 287, 288], "ζ = 1/8*": [11, 13, 27, 36, 67, 78, 93, 95, 107, 113, 123, 132, 135, 136, 145, 147, 287, 287], "ζ = 1/4*": [24, 25, 26, 53, 69, 72, 77, 87, 98, 109, 128, 134, 138, 139, 146, 147, 285, 285], "ζ = 3/8*": [19, 36, 39, 58, 64, 73, 74, 75, 89, 103, 131, 133, 141, 143, 146, 147, 283, 283], "ζ = 1/2": [30, 30, 52, 52, 61, 61, 80, 80, 92, 92, 132, 132, 143, 143, 147, 147, 282, 282]}, "(0, ζ, 0)": {"ζ = 0": [0, 0, 0, 40, 67, 79, 94, 104, 113, 114, 118, 127, 135, 136, 145, 147, 287, 288], "ζ = 1/8*": [9, 12, 21, 40, 65, 79, 95, 104, 107, 113, 121, 127, 136, 138, 140, 149, 287, 288], "ζ = 1/4*": [17, 23, 38, 42, 61, 77, 96, 97, 103, 111, 122, 128, 130, 135, 143, 151, 287, 288], "ζ = 3/8*": [24, 35, 35, 54, 63, 77, 89, 98, 102, 103, 121, 122, 130, 134, 148, 152, 288, 288], "ζ = 1/2": [30, 30, 45, 45, 77, 77, 88, 88, 100, 100, 120, 120, 132, 132, 151, 151, 288, 288]}, "(0, 0, ζ)": {"ζ = 0": [0, 0, 0, 40, 67, 79, 94, 104, 113, 114, 118, 127, 135, 136, 145, 147, 287, 288], "ζ = 1/8*": [16, 17, 30, 49, 65, 78, 95, 96, 110, 113, 120, 130, 132, 135, 146, 146, 287, 287], "ζ = 1/4*": [29, 32, 58, 63, 65, 74, 80, 93, 100, 116, 118, 128, 135, 138, 142, 147, 286, 286], "ζ = 3/8*": [38, 48, 61, 64, 69, 78, 80, 81, 92, 107, 122, 131, 138, 139, 143, 146, 285, 286], "ζ = 1/2": [49, 49, 63, 63, 65, 65, 86, 86, 97, 97, 127, 127, 141, 141, 145, 145, 285, 285]}}, "density_of_states": {"bin_width_cm-1": 20, "percent_of_modes": [0, 5, 14, 18, 10, 10, 18, 14, 0, 0, 0, 0, 0, 0, 11]}, "mean_frequency_cm-1": 116, "mean_frequency_by_element_cm-1": {"Ag": 88, "Se": 130}, "debye_temperature_of_the_mean_frequency_K": 223, "widest_gap_cm-1": 123, "branch_groups": [{"branches": 16, "range_cm-1": [0, 157], "kinetic_energy_percent": {"Se": 63, "Ag": 37}}, {"branches": 2, "range_cm-1": [280, 288], "kinetic_energy_percent": {"Se": 100}}], "zero_point_energy_meV_per_atom": 21.6, "vibrational_free_energy_meV_per_atom": {"50 K": 20, "100 K": 13, "200 K": -16, "298 K": -56, "600 K": -223, "1000 K": -504}, "vibrational_entropy_J_per_K_mol_atoms": {"50 K": 8.2, "100 K": 19.5, "200 K": 34.4, "298 K": 43.9, "600 K": 61.0, "1000 K": 73.7}, "isochoric_heat_capacity_J_per_K_mol_atoms": {"50 K": 12.6, "100 K": 19.5, "200 K": 23.2, "298 K": 24.1, "600 K": 24.7, "1000 K": 24.9}, "isochoric_specific_heat_at_298_K_J_per_g_K": 0.272, "mean_on_site_force_constant_N_per_m": {"Ag": 58, "Se": 106}, "rms_displacement_along_one_axis_at_298_K_Å": {"Ag": 0.134, "Se": 0.128}, "rms_displacement_along_one_axis_at_0_K_Å": {"Ag": 0.047, "Se": 0.048}, "rms_displacement_by_axis_at_298_K_Å": {"Ag": {"a": 0.133, "b": 0.131, "c": 0.137}, "Se": {"a": 0.117, "b": 0.118, "c": 0.146}}}, "structure": {"cell": {"a": 5.275, "b": 6.584, "c": 4.063}, "sites": [["Ag", "2a", 0, 0, 0], ["Se", "4g", 0.1737, 0.3933, 0]], "relaxed_in": "r²SCAN", "starting_structure": "a calculated one from the Alexandria database"}, "ground_state": {"method": "r²SCAN", "program": "dft", "energy_above_hull_meV_per_atom": 0, "magnetic_order": "none"}, "notes_on_the_results": {"notes": ["The zone's boundary is listed only where a wave doubles the cell. The softest mode there has 50% of its kinetic energy on Ag and 50% on Se, and moves the atoms mostly along c. Ag moves furthest."]}, "run_times": {"this_property": ["r²SCAN single point (6 atoms, 720 k-points): 35 s on 4 vCPUs (Intel Xeon).", "r²SCAN single point, 39 runs: from 26 s (6 atoms, 720 k-points) to 4.0 min (24 atoms, 180 k-points) on 16 vCPUs (Intel Xeon), summing to 53 min.", "phonopy, phonon spectrum and thermal properties from given force constants (6 atoms): 1 s on 4 vCPUs (Intel Xeon).", "phonopy, phonon density of states from given force constants (6 atoms): 1 s on 4 vCPUs (Intel Xeon).", "phonopy, phonon dispersion from given force constants (6 atoms): 1 s on 4 vCPUs (Intel Xeon).", "Together these used 14 vCPU-hours."]}}